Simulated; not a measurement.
{"formula": "LiGa(SO4)2", "space_group": "C2/m", "property": "band gap", "method": {"name": "HSE06, without phonons or spin–orbit coupling, but for the values that name the coupling", "program": "dft"}, "notes": ["Coordinates of k are in the reciprocal axes of the conventional cell."], "values": {"band_gap_eV": 6.47, "gap_type": "indirect", "valence_top_at": "zone-boundary point k = (1, 0, 0)", "conduction_bottom_at": "Γ", "least_direct_gap_eV": 6.71, "least_direct_gap_at": "zone-boundary point k = (1, 0, 0)", "band_gap_with_spin_orbit_eV": 6.47}, "structure": {"cell": {"a": 7.796, "b": 5.134, "c": 6.562, "beta": 92.72}, "sites": [["Li", "2a", 0, 0, 0], ["Ga", "2c", 0, 0, 0.5], ["S", "4i", 0.3451, 0, 0.2677], ["O", "4i", 0.2448, 0, 0.0789], ["O", "4i", 0.2411, 0, 0.451], ["O", "8j", 0.0409, 0.2643, 0.7198]], "relaxed_in": "r²SCAN", "starting_structure": "a calculated one, made by putting other elements into a structure from the Materials Project or the Crystallography Open Database and relaxing it with the learned potential PET-OMat"}, "ground_state": {"method": "r²SCAN", "program": "dft", "energy_above_hull_meV_per_atom": 7, "band_gap_eV": 5.2, "magnetic_order": "none"}, "notes_on_the_results": {"notes": ["Spin–orbit coupling doesn't change the gap in r²SCAN on this structure, and so is taken not to change HSE06's."], "on_the_method": {"known_error": "In our tests on 19 crystals other than halides to which it gave over 6 eV, HSE06 missed the measured gap, mostly an edge of absorption, by 0.65 eV on average, and was usually too narrow."}}, "run_times": {"this_property": ["HSE06 single point with band energies (12 atoms, 48 k-points, bands at 4 k-points): 11 s on 16 vCPUs (Intel Xeon).", "r²SCAN+SOC single point with band energies (12 atoms, 75 k-points, with a search for the band edges over many further k-points): 7 s on 16 vCPUs (Intel Xeon).", "Together these used 4.8 vCPU-minutes.", "Of these, the runs added for a study of the band edges with spin–orbit coupling (methods run: r²SCAN+SOC) used 1.9 vCPU-minutes.", "A calculation may also rest on runs that weren't added for it."]}}